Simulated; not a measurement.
{"material": "Ni(111) on LaOBr(001) (matlockite structure)", "family": "metal films on oxides and halides", "design": {"metal": "Ni(111)", "substrate": "LaOBr(001)"}, "interface": "Ni(111) on LaOBr(001) (matlockite structure)", "metal_structure": "fcc", "model": "A clean film on a clean face, at 0 K. It is strained to a common cell with at least six of its atoms to a layer, and never to a smaller one or a multiple of that, even where the two lattices match, so it usually meets the face at many different sites. The work of adhesion is the work to part them, or twice the metal's surface energy if that is less. The contact angle follows from it by the Young–Dupré equation.", "method": "r²SCAN+rVV10 with PAW at 450 eV, in the DFT code. The learned potential PET-MAD searched for the face's reconstruction and the film's placing, and DFT relaxed the lowest that it found, with the ceramic's lower half held and the film's outer layers rigid. There is no dipole correction. Each material's crystal and surface energy, and an insulator's band edges, were calculated once beforehand, and aren't among this design's timed runs.", "check_against_measurements": {"summary": "The work of adhesion was compared with published wetting, mostly read at second hand (Harding 1970, Ogino 1973, Li 1992, Gladkikh 2015, and others). Nearly all is of liquid drops, whose works were divided by 0.78, the median ratio of the liquids' measured tensions to the calculated surface energies. On 46 pairs, changes were 0.73 J/m² off, against 0.84 for predicting none, but changes of substrate alone were no better than predicting none, and Fe, Co and Ni on silica came out about 1 J/m² too low. So the least change is supported only for a change of metal. A single contact angle, fitted to all pairs, does better, at 0.60. Pairs that reacted in the laboratory were left out, though some are allowed here, such as Ti on MgO. The angle was not scored, and the height and the barrier are unchecked. Three pairs that were found later, on Y₂O₃ and BaTiO₃, were missed by 0.4 to 0.6 J/m², and leave those figures nearly as they are. Only 16 of the listed crystals were compared, so the rest are unchecked, as are films of Sb, Bi and compounds.", "properties": {"work of adhesion": {"bar": "missed, with an error in a change of 0.73 J/m² where at most 0.45 was allowed, and 73% of signs right where 80% were needed", "least_change_taken_as_resolved": "0.8 J/m²"}}, "failed": {"a work of adhesion's change between two substrates": "an error in a change of 0.68 J/m², against a bar of 0.45 and 0.60 for predicting no change"}}, "known_limit": "The work to part is the strained film's, while the metal's surface energy is the unstrained one. The contact angle, the cap on the work of adhesion and any interface energy therefore mix the two, and may be biased where the strain changes the film's area by over 5%, as it does in this cell. The size of that bias wasn't calculated.", "warnings": ["The pair was screened for reactions by a potential with no spin, which can miss this metal's."], "work_of_adhesion_J_per_m2": 0.54, "work_to_part_J_per_m2": 0.54, "work_to_part_before_sides_relax_J_per_m2": 0.58, "work_to_part_by_PET_MAD_J_per_m2": 0.33, "given_back_as_sides_relax_J_per_m2": {"film": 0.02, "ceramic": 0.02}, "contact_angle_degrees": 141, "metal_surface_energy_J_per_m2": 2.47, "ceramic_surface_energy_mean_of_both_faces_J_per_m2": 0.23, "first_layer_above_highest_ceramic_atom_angstrom": 2.38, "first_layer_to_nearest_ceramic_atom": {"Ni–Br": {"least_angstrom": 2.48, "mean_angstrom": 2.94, "film_atoms": 15, "film_atoms_near_the_least": 6, "near_means_within_angstrom": 0.35}, "Ni–La": {"least_angstrom": 3.97, "mean_angstrom": 4.25, "film_atoms": 15, "film_atoms_near_the_least": 8, "near_means_within_angstrom": 0.35}, "Ni–O": {"least_angstrom": 5.12, "mean_angstrom": 5.23, "film_atoms": 15, "film_atoms_near_the_least": 15, "near_means_within_angstrom": 0.35}}, "in_the_top_angstrom_of_a_cell_of_the_bare_face": "1 Br", "area_angstrom2": 85.8, "film_principal_strains": [0.0691, 0.0288], "angle_as_laid_between_film_shortest_in_plane_bond_and_face_shortest_repeat_degrees": 12.5, "k_mesh": [3, 3, 1], "electron_barrier_with_HSE06_edges_eV": 1.35, "ceramic_HSE06_gap_on_its_mesh_eV": 5.18, "barrier_range_over_the_middle_atoms_eV": 0.07, "barrier_definition": "The bulk's HSE06 conduction edge, lined up on the electrostatic potential at the slab's middle atoms, less the slab's r²SCAN+rVV10 Fermi level. The range is the span of those atoms' line-ups. That span is between single sites of a thin, relaxed slab, and isn't the mean's error. In 173 test designs the innermost atoms alone moved the mean by at most about 0.25 eV.", "bulk_HSE06_and_r2SCAN_edges_seconds_on_16_CPUs": 27, "crystals": ["LaOBr is indexed in P4/nmm, with a = 4.143 Å, c = 7.410 Å, as DFT relaxed it. It started from the Crystallography Open Database's entry 1530049, which PET-MAD relaxed first."], "structure_relaxed_by_PET_MAD": {"cell_angstrom": [[4.143, 8.287, 0.0], [-8.287, 4.143, 0.0], [0.0, 0.0, 32.103]], "elements": ["Br", "Br", "Br", "Br", "Br", "La", "La", "La", "La", "La", "O", "O", "O", "O", "O", "O", "O", "O", "O", "O", "La", "La", "La", "La", "La", "Br", "Br", "Br", "Br", "Br", "Br", "Br", "Br", "Br", "Br", "La", "La", "La", "La", "La", "O", "O", "O", "O", "O", "O", "O", "O", "O", "O", "La", "La", "La", "La", "La", "Br", "Br", "Br", "Br", "Br", "Ni", "Ni", "Ni", "Ni", "Ni", "Ni", "Ni", "Ni", "Ni", "Ni", "Ni", "Ni", "Ni", "Ni", "Ni", "Ni", "Ni", "Ni", "Ni", "Ni", "Ni", "Ni", "Ni", "Ni", "Ni", "Ni", "Ni", "Ni", "Ni", "Ni", "Ni", "Ni", "Ni", "Ni", "Ni", "Ni", "Ni", "Ni", "Ni", "Ni", "Ni", "Ni", "Ni", "Ni", "Ni", "Ni", "Ni", "Ni", "Ni", "Ni", "Ni", "Ni", "Ni", "Ni", "Ni", "Ni", "Ni", "Ni", "Ni", "Ni"], "positions_angstrom": [[-2.073, 4.141, 5.5], [-2.073, 8.285, 5.5], [-6.217, 4.141, 5.5], [2.07, 4.141, 5.5], [2.07, 8.285, 5.5], [-4.145, 6.213, 7.087], [-4.145, 10.357, 7.087], [-0.002, 2.07, 7.087], [-0.002, 6.213, 7.087], [-0.002, 10.357, 7.087], [-4.146, 4.142, 8.278], [-4.146, 8.285, 8.278], [4.141, 8.285, 8.278], [-0.002, 4.142, 8.278], [-0.002, 8.285, 8.278], [-2.074, 6.214, 8.278], [-2.074, 10.357, 8.278], [-6.217, 6.214, 8.278], [2.07, 6.214, 8.278], [-2.074, 2.07, 8.278], [-2.074, 4.142, 9.472], [-2.074, 8.285, 9.472], [-6.217, 4.142, 9.472], [2.07, 4.142, 9.472], [2.07, 8.285, 9.472], [-4.143, 6.215, 10.97], [-4.143, 10.359, 10.97], [0.0, 2.072, 10.97], [0.0, 6.215, 10.97], [-4.143, 2.072, 10.97], [-2.072, 4.143, 13.082], [-2.068, 8.295, 13.084], [-6.215, 4.141, 13.085], [2.074, 4.146, 13.081], [2.072, 8.29, 13.084], [-4.14, 6.219, 14.534], [-4.142, 10.362, 14.547], [0.004, 2.07, 14.539], [-0.0, 6.223, 14.537], [0.002, 10.365, 14.547], [-4.138, 4.154, 15.784], [-4.136, 8.287, 15.781], [4.148, 8.285, 15.788], [0.006, 4.146, 15.762], [0.005, 8.299, 15.788], [-2.073, 6.223, 15.776], [-2.066, 10.364, 15.793], [-6.201, 6.213, 15.777], [2.07, 6.221, 15.773], [-2.06, 2.072, 15.777], [-2.063, 4.15, 16.945], [-2.072, 8.293, 16.957], [-6.209, 4.15, 16.958], [2.071, 4.145, 16.943], [2.074, 8.291, 16.958], [-4.121, 6.229, 18.558], [-4.196, 10.319, 18.468], [0.044, 2.087, 18.444], [-0.026, 6.196, 18.435], [0.042, 10.415, 18.476], [-5.881, 13.647, 20.844], [-6.419, 11.218, 20.847], [-2.811, 16.982, 20.814], [-3.422, 14.502, 20.744], [-7.804, 15.315, 20.747], [-8.359, 12.831, 20.829], [-8.901, 10.352, 20.751], [-5.354, 16.163, 20.819], [-9.781, 16.961, 20.828], [-10.298, 14.504, 20.845], [-10.8, 12.052, 20.822], [-7.263, 17.805, 20.752], [-3.93, 12.014, 20.821], [-12.779, 13.676, 20.752], [-9.214, 19.459, 20.747], [-4.847, 14.741, 22.713], [-5.399, 12.241, 22.722], [-5.941, 9.744, 22.702], [-2.356, 15.537, 22.665], [-6.816, 16.388, 22.666], [-7.334, 13.903, 22.715], [-7.902, 11.403, 22.708], [-4.296, 17.214, 22.699], [-8.714, 18.048, 22.702], [-9.259, 15.561, 22.709], [-9.824, 13.065, 22.722], [-6.218, 18.852, 22.677], [-11.216, 17.225, 22.698], [-11.759, 14.717, 22.716], [-12.325, 12.241, 22.675], [-3.825, 15.787, 24.602], [-4.377, 13.301, 24.602], [-4.93, 10.815, 24.602], [-5.482, 8.329, 24.602], [-5.758, 17.445, 24.602], [-6.311, 14.959, 24.602], [-6.863, 12.472, 24.602], [-7.416, 9.986, 24.602], [-7.692, 19.102, 24.602], [-8.244, 16.616, 24.602], [-8.797, 14.13, 24.602], [-9.349, 11.644, 24.602], [-10.178, 18.273, 24.602], [-10.73, 15.787, 24.602], [-11.283, 13.301, 24.602], [-5.85, 13.578, 26.603], [-6.403, 11.091, 26.603], [-2.812, 16.892, 26.603], [-3.364, 14.406, 26.603], [-7.784, 15.235, 26.603], [-8.336, 12.749, 26.603], [-8.889, 10.263, 26.603], [-5.298, 16.064, 26.603], [-9.718, 16.892, 26.603], [-10.27, 14.406, 26.603], [-10.822, 11.92, 26.603], [-7.232, 17.721, 26.603], [-3.917, 11.92, 26.603], [-12.756, 13.578, 26.603], [-9.165, 19.378, 26.603]]}, "structure_relaxed_by_DFT": {"cell_angstrom": [[4.143, 8.287, 0.0], [-8.287, 4.143, 0.0], [0.0, 0.0, 32.103]], "elements": ["Br", "Br", "Br", "Br", "Br", "La", "La", "La", "La", "La", "O", "O", "O", "O", "O", "O", "O", "O", "O", "O", "La", "La", "La", "La", "La", "Br", "Br", "Br", "Br", "Br", "Br", "Br", "Br", "Br", "Br", "La", "La", "La", "La", "La", "O", "O", "O", "O", "O", "O", "O", "O", "O", "O", "La", "La", "La", "La", "La", "Br", "Br", "Br", "Br", "Br", "Ni", "Ni", "Ni", "Ni", "Ni", "Ni", "Ni", "Ni", "Ni", "Ni", "Ni", "Ni", "Ni", "Ni", "Ni", "Ni", "Ni", "Ni", "Ni", "Ni", "Ni", "Ni", "Ni", "Ni", "Ni", "Ni", "Ni", "Ni", "Ni", "Ni", "Ni", "Ni", "Ni", "Ni", "Ni", "Ni", "Ni", "Ni", "Ni", "Ni", "Ni", "Ni", "Ni", "Ni", "Ni", "Ni", "Ni", "Ni", "Ni", "Ni", "Ni", "Ni", "Ni", "Ni", "Ni", "Ni", "Ni", "Ni", "Ni", "Ni"], "positions_angstrom": [[-2.073, 4.141, 5.5], [-2.073, 8.285, 5.5], [-6.217, 4.141, 5.5], [2.07, 4.141, 5.5], [2.07, 8.285, 5.5], [-4.145, 6.213, 7.087], [-4.145, 10.357, 7.087], [-0.002, 2.07, 7.087], [-0.002, 6.213, 7.087], [-0.002, 10.357, 7.087], [-4.146, 4.142, 8.278], [-4.146, 8.285, 8.278], [4.141, 8.285, 8.278], [-0.002, 4.142, 8.278], [-0.002, 8.285, 8.278], [-2.074, 6.214, 8.278], [-2.074, 10.357, 8.278], [-6.217, 6.214, 8.278], [2.07, 6.214, 8.278], [-2.074, 2.07, 8.278], [-2.074, 4.142, 9.472], [-2.074, 8.285, 9.472], [-6.217, 4.142, 9.472], [2.07, 4.142, 9.472], [2.07, 8.285, 9.472], [-4.143, 6.215, 10.97], [-4.143, 10.359, 10.97], [0.0, 2.072, 10.97], [0.0, 6.215, 10.97], [-4.143, 2.072, 10.97], [-2.071, 4.142, 13.012], [-2.068, 8.291, 13.013], [-6.214, 4.14, 13.014], [2.076, 4.144, 13.012], [2.074, 8.287, 13.015], [-4.14, 6.216, 14.492], [-4.138, 10.358, 14.502], [0.006, 2.07, 14.495], [0.002, 6.217, 14.493], [0.002, 10.361, 14.503], [-4.142, 4.15, 15.701], [-4.138, 8.283, 15.698], [4.149, 8.284, 15.707], [0.004, 4.144, 15.683], [0.002, 8.291, 15.705], [-2.073, 6.219, 15.696], [-2.067, 10.36, 15.709], [-6.205, 6.212, 15.7], [2.07, 6.216, 15.694], [-2.062, 2.071, 15.695], [-2.066, 4.147, 16.884], [-2.068, 8.285, 16.898], [-6.21, 4.147, 16.9], [2.075, 4.142, 16.885], [2.076, 8.287, 16.888], [-4.122, 6.226, 18.409], [-4.166, 10.331, 18.355], [0.015, 2.098, 18.345], [-0.005, 6.19, 18.338], [0.028, 10.385, 18.356], [-5.886, 13.621, 20.822], [-6.422, 11.203, 20.826], [-2.813, 16.963, 20.815], [-3.401, 14.485, 20.74], [-7.801, 15.312, 20.747], [-8.368, 12.824, 20.808], [-8.898, 10.338, 20.747], [-5.361, 16.141, 20.814], [-9.795, 16.94, 20.82], [-10.296, 14.48, 20.824], [-10.805, 12.032, 20.819], [-7.258, 17.782, 20.757], [-3.936, 12.005, 20.807], [-12.78, 13.663, 20.752], [-9.212, 19.447, 20.751], [-4.849, 14.73, 22.724], [-5.399, 12.243, 22.723], [-5.947, 9.751, 22.716], [-2.353, 15.561, 22.674], [-6.791, 16.393, 22.671], [-7.331, 13.902, 22.725], [-7.896, 11.407, 22.714], [-4.3, 17.203, 22.719], [-8.721, 18.032, 22.718], [-9.261, 15.564, 22.717], [-9.829, 13.062, 22.72], [-6.226, 18.866, 22.694], [-11.203, 17.224, 22.702], [-11.754, 14.719, 22.726], [-12.317, 12.232, 22.693], [-3.826, 15.797, 24.647], [-4.379, 13.311, 24.647], [-4.931, 10.825, 24.647], [-5.484, 8.339, 24.647], [-5.76, 17.454, 24.647], [-6.312, 14.968, 24.647], [-6.865, 12.482, 24.647], [-7.417, 9.996, 24.647], [-7.694, 19.112, 24.647], [-8.246, 16.626, 24.647], [-8.798, 14.14, 24.647], [-9.351, 11.654, 24.647], [-10.18, 18.283, 24.647], [-10.732, 15.797, 24.647], [-11.284, 13.311, 24.647], [-5.852, 13.587, 26.648], [-6.404, 11.101, 26.648], [-2.814, 16.902, 26.648], [-3.366, 14.416, 26.648], [-7.786, 15.245, 26.648], [-8.338, 12.759, 26.648], [-8.89, 10.273, 26.648], [-5.3, 16.073, 26.648], [-9.719, 16.902, 26.648], [-10.272, 14.416, 26.648], [-10.824, 11.93, 26.648], [-7.233, 17.731, 26.648], [-3.918, 11.93, 26.648], [-12.758, 13.587, 26.648], [-9.167, 19.388, 26.648]]}, "notes_on_the_results": {"warnings": ["The ceramic itself would cleave for less than the work of adhesion, at 0.47 J/m²."]}, "run_times": ["search of a film's placings with PET-MAD (120 atoms): 39 s on 16 vCPUs (AMD EPYC).", "r²SCAN+rVV10 relaxation of a slab (120 atoms): 445 s on 60 vCPUs (AMD EPYC).", "r²SCAN+rVV10 relaxation of a slab, 4 runs (60 atoms): 71 to 310 s each on 16 vCPUs (AMD EPYC, Intel Xeon).", "r²SCAN+rVV10 levels of a slab (120 atoms): 216 s on 60 vCPUs (AMD EPYC)."]}